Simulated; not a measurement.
{"what": "Modifying a surface, as before an etch: OH replaced by Cl, on a rearranged form of amorphous InGaZnO₄ with OH", "coverage": "4 exchanges in the cell, which is 3.4 per nm²", "series": "The coverage changes, through 1, 2, 4, 6 and 8 in the cell.", "method": "Plane-wave PAW DFT in our DFT code, with a smooth cutoff centred on 570 eV, a Γ-centred 2×2 mesh, a dipole correction, and Gaussian smearing of 0.02 eV, extrapolated to zero. Slabs and gases were relaxed in r²SCAN+rVV10. RPBE, rev-vdW-DF2 and HSE06 are single points on the r²SCAN+rVV10 structures and lattice, and of those only rev-vdW-DF2 has dispersion. The cell keeps the untreated lattice, so a modified layer can be strained. Energies have no zero-point, thermal or spin–orbit terms, and none is a barrier. Each slab's energy had a search for lower electronic states, spin-polarised ones included (a lighter one in HSE06). Each gas is the lowest of a few shapes, in each functional's own lowest spin, which needn't be the measured ground state.", "starting_surface": "Ga₁₂In₁₂Zn₁₂H₁₄O₅₅, over 116.4 Å². The slab was cut from a glass that the learned potential PET-MAD-S 1.6 quenched from the melt, and that r²SCAN+rVV10 relaxed to zero stress. Its lower part is held, and carries three split water molecules. That potential placed the water, and annealed the slab, and r²SCAN+rVV10 then chose among several forms. This is one patch of 1.2 nm² of one glass, whose sites differ from each other and from other patches'. All that, and any count in its name, describes the surface as it was first made. A further search with nothing added, on learned potentials and then in DFT, found a rearranged form, which is the start here. Its energy against the first, in eV a cell, is -0.44 in r²SCAN+rVV10, -0.20 in RPBE and -0.43 in rev-vdW-DF2. Back bonds broken: 3 Ga–O, 2 In–O and 1 Zn–O. New ones: 2 In–O, 1 Ga–O and 1 Zn–O. A real surface needn't have this form.", "search": "Basin hopping with short anneals, on the learned potentials PET-MAD-XS and PET-MAD-S (1.6), which have no spin, tried 5,394 structures, with the added atoms on the surface, in its bonds and beneath it. The lowest from a search that began on the surface as it was first made was a start and a candidate too. The lowest structures from other starting surfaces and with other added elements were also tried here, first on a learned potential. The surface's own atoms could move, but none was added or lost beyond the exchange, which fixes only the net composition. A structure didn't count if a molecule had come off (but for a hydride that hydrogen bonds hold), if two like added atoms had bonded, if one lay among the held atoms, or if it stood over 6 Å above the starting top. DFT calculated 17 of them and relaxed 15, with PET-MAD-S choosing the optimiser's steps. The lowest in this cell needn't be the real surface's form, nor one that it can reach.", "known_errors": "This surface's values haven't been checked against measurements. On elemental metals, r²SCAN+rVV10 overbound 14 measured adatoms by a mean 12% of their bonds (0.41 eV), and RPBE erred by 5%. Against nine measured enthalpies of reactions among main-group gases, the bare electronic energies were off by a mean 2% (0.16 eV) in r²SCAN+rVV10, 8% in RPBE, 5% in rev-vdW-DF2 and 2% in HSE06. Against four of tungsten's fluorides, which also lack spin–orbit coupling, r²SCAN+rVV10 overbound by a mean 7% (0.9 eV). Removal energies haven't been checked against measurements, and aren't etch rates. They can jump by several eV between coverages, with how well the hole heals. Of about 1,600 whose remaining atoms another calculation also reached, a fifth were over 10% lower with the rest in its lowest known form. RPBE's removal energies can be far below the others'. In one test each on Si, TiN and HfO₂, relaxing the slabs in RPBE at its own volume raised them by 1, 5 and 19% (up to 0.65 eV), which closed under a fifth of that difference. A second search, twice as hard and from another seed, ended over 0.05 eV a cell above or below the first in 3 of 78 plain overlayers, and in 33 of 76 rebuilt layers. Those 33 differed by a median 3% of the mean reaction energy (0.04 eV), and four by over 10%. On the same structures and one k-point, VASP differed from our DFT code by a mean 0.7% in both 173 reaction energies (0.01 eV) and 100 removal energies (0.03 eV). Lower structures can still have been missed. A rebuilt layer's shift of levels depends on the structure that its search ended in, which all the methods share. In 76 such layers a second search moved it by a mean 22% (0.24 eV) in r²SCAN+rVV10, and by up to 2 eV, with a change of sign. It moved 78 plain overlayers' shifts by a mean 4%, and seven of those by 0.05 to 0.5 eV.", "lowest_structure_in_r²SCAN+rVV10": "Back bonds broken in the cell, besides those of the atoms that were exchanged: 4. Added atoms that lie beneath a neighbour: 0. New bonds among the surface's own atoms: 2 Ga–O, 2 In–O and 1 Zn–O. These changes count from the rearranged start. Of the back bonds of the surface as it was first made it breaks fewer (none), so some may only undo that rearrangement. A structure with no broken back bond, and no added atom beneath a neighbour, is within 0.01 eV for each added atom, which is too near to rank.", "reaction_energies_eV (negative is downhill)": [{"reaction": "OH(surface) + HCl(g) → Cl(surface) + H₂O(g)", "mean_from_the_starting_surface": {"r²SCAN+rVV10": -0.66, "RPBE": -0.65, "rev-vdW-DF2": -0.62, "HSE06": -0.7}, "methods_on_its_sign": "they agree", "mean_from_2_to_4_in_the_cell": {"r²SCAN+rVV10": -0.52, "RPBE": -0.53, "rev-vdW-DF2": -0.45, "HSE06": -0.58}}, {"reaction": "OH(surface) + 1/2 Cl₂(g) → Cl(surface) + 1/2 O₂(g) + 1/2 H₂(g)", "mean_from_the_starting_surface": {"r²SCAN+rVV10": 0.87, "RPBE": 0.81, "rev-vdW-DF2": 0.95, "HSE06": 0.94}, "methods_on_its_sign": "they agree"}], "taking_off_an_atom": {"about": "The energy to take one atom of the surface into the gas, alone or with ligands from within 5 Å. PET-MAD-S ranked up to 12 unlike atoms that have enough within that reach, mostly with only their own and the nearest others, and DFT relaxed what the easiest of those left behind. That had no further search, so each value is an upper bound on its reaction's energy in this cell. A lone atom was taken from a modified site. Bonds and moves are net changes, since a like atom can drop into the hole. Only these products were tried.", "from_this_surface": [{"leaves_as": "GaCl₃(g)", "its_unpaired_electrons_in_r²SCAN+rVV10": 0, "energy_eV": {"r²SCAN+rVV10": 5.47, "RPBE": 3.82, "rev-vdW-DF2": 4.88, "HSE06": 4.81}, "methods_on_the_sign": "they agree", "bonds_cut": {"Ga–O": 3, "Ga–Cl": 1, "Zn–Cl": 2}, "net_bonds_gained_by_the_rest": {"Zn–O": 1}, "its_ligands": "It had 1 of its 3 ligands, and took 2 from other atoms.", "atoms_tried": 2, "largest_move_of_the_rest_Å": 1.91}, {"leaves_as": "ZnCl₂(g)", "its_unpaired_electrons_in_r²SCAN+rVV10": 0, "energy_eV": {"r²SCAN+rVV10": 4.11, "RPBE": 2.44, "rev-vdW-DF2": 3.49, "HSE06": 3.31}, "methods_on_the_sign": "they agree", "bonds_cut": {"Zn–O": 3, "In–Cl": 1, "Zn–Cl": 1}, "its_ligands": "It had 1 of its 2 ligands, and took 1 from other atoms.", "atoms_tried": 3, "largest_move_of_the_rest_Å": 1.24}]}, "the_modified_layer": {"about": "All in r²SCAN+rVV10, as means over each group. For the surface's own atoms, two numbers are the values before and after the modification. Bonds are judged by distance. A back bond joins two of the starting surface's atoms, other than H and terminal groups, and counts as broken once it's 25% longer or another atom has gone into it. ICOHP (more negative for a stronger covalent bond, and not a bond energy) and the bond order ICOBI come from our DFT code's own, still provisional projection, and compare only between bonds of the same elements. Bader's charges are left out where their basins are in doubt. Löwdin's depend on the projection, and show only trends.", "added_atoms": [{"atoms": "2 Cl, bonded to 1 Ga", "height_over_those_Å": 1.4, "Bader_charge_e": -0.61, "Löwdin_charge_e": -0.27, "Cl–Ga": {"length_Å": 2.145, "ICOHP_eV": -7.19, "ICOBI": 0.9}}, {"atoms": "1 Cl, bonded to 1 In", "height_over_those_Å": 1.56, "Bader_charge_e": -0.65, "Löwdin_charge_e": -0.4, "Cl–In": {"length_Å": 2.409, "ICOHP_eV": -5.29, "ICOBI": 0.72}}, {"atoms": "1 Cl, bonded to 2 Zn", "height_over_those_Å": 1.77, "Bader_charge_e": -0.61, "Löwdin_charge_e": -0.55, "Cl–Zn": {"length_Å": 2.292, "range_Å": [2.26, 2.32], "ICOHP_eV": -1.8, "ICOBI": 0.26}}], "lowest_and_highest_added_atom_over_the_starting_top_Å": [-0.73, -0.17], "mean_distance_to_the_nearest_like_added_atom_Å": {"Cl": 3.87}, "the_surface's_atoms": [{"atoms": "2 Ga, bonded to 1 Cl of the added atoms", "rise_Å": 0.19, "Bader_charge_e": [1.92, 1.86], "change_of_Löwdin_charge_e": -0.14, "back_bonds_an_atom": {"before": 3.5, "kept": 3.0, "lost_in_the_exchange": 0.5}, "kept_back_bonds": {"to": "O", "length_Å": [1.877, 1.851], "ICOHP_eV": [-5.78, -5.94], "ICOBI": [0.61, 0.626]}}, {"atoms": "1 In, bonded to 1 Cl of the added atoms", "rise_Å": 0.38, "Bader_charge_e": [1.98, 1.93], "change_of_Löwdin_charge_e": -0.08, "back_bonds_an_atom": {"before": 6.0, "kept": 4.0, "broken": 1.0, "lost_in_the_exchange": 1.0}, "kept_back_bonds": {"to": "O", "length_Å": [2.201, 2.135], "ICOHP_eV": [-3.31, -3.67], "ICOBI": [0.392, 0.436]}}, {"atoms": "2 Zn, bonded to 1 Cl of the added atoms", "rise_Å": -0.1, "Bader_charge_e": [1.33, 1.27], "change_of_Löwdin_charge_e": -0.04, "back_bonds_an_atom": {"before": 4.0, "kept": 2.5, "broken": 0.5, "lost_in_the_exchange": 1.0, "new": {"O": 0.5}}, "kept_back_bonds": {"to": "O", "length_Å": [1.977, 1.947], "ICOHP_eV": [-1.65, -1.78], "ICOBI": [0.213, 0.235]}}], "broken_back_bonds_in_the_cell": 4}, "levels_eV": {"about": "The edges are the highest filled and lowest empty levels on the mesh, from the vacuum over the top face. The whole slab's are often states of its untreated back, so the upper half's take only levels with a third or more of their weight above about the starting slab's middle, and can jump by 1 eV or more as a level crosses that share. They are a thin slab's, which may be surface states, and aren't the bulk's ionisation energy or electron affinity.", "edges": {"r²SCAN+rVV10": {"before": {"whole_slab": [-6.23, -4.21], "upper_half": [-6.33, -4.21]}, "after": {"whole_slab": [-7.13, -4.95], "upper_half": [-7.13, -4.95]}}, "HSE06": {"before": {"whole_slab": [-6.98, -3.91], "upper_half": [-7.24, -3.91]}, "after": {"whole_slab": [-7.92, -4.65], "upper_half": [-7.92, -4.65]}}}, "rise_of_the_vacuum_level_over_the_held_atoms'_potential": {"r²SCAN+rVV10": 0.76, "RPBE": 0.77, "rev-vdW-DF2": 0.73, "HSE06": 0.76}}, "other_structures": {"others_that_r²SCAN+rVV10_relaxed_to_within_0.01_to_0.2_eV_a_cell": 4, "some_with_other_sites_or_bonds (which needn't be the next lowest)": [{"r²SCAN+rVV10_energy_above_this_one_eV_a_cell": 0.0, "added_atoms": "2 Cl bonded to 2 Zn; 1 Cl bonded to 1 Ga; 1 Cl bonded to 1 In. Broken bonds of the surface's own: 0."}]}, "structure": {"about": "Relaxed in r²SCAN+rVV10, in Cartesian Å, and without its 69 deepest atoms.", "cell": [[10.829, 0.0, 0.0], [0.318, 10.751, 0.0], [0.0, 0.0, 32.0]], "added": ["Cl 9.61 10.06 13.78", "Cl 1.78 0.85 13.70", "Cl 6.80 5.61 13.60", "Cl 5.66 9.59 13.23"], "others": ["H 0.55 4.41 14.03", "O 0.93 4.34 13.15", "H 4.21 2.93 13.05", "O 10.23 6.66 12.93", "H 3.28 8.81 12.55", "Ga 8.45 6.33 12.46", "O 3.77 3.34 12.29", "Zn 10.19 8.41 12.25", "In 1.70 2.68 12.13", "Zn 9.20 0.35 11.77", "Ga 0.20 5.37 11.72", "O 2.83 8.67 11.71", "Ga 6.98 9.23 11.56", "O 8.27 7.91 11.54", "O 9.70 2.13 11.44", "O 9.14 4.99 11.37", "H 1.80 7.29 11.26", "Zn 1.86 10.23 11.04", "O 6.62 2.93 10.99", "Ga 8.40 3.37 10.97", "O 7.82 10.73 10.93", "O 10.76 9.62 10.86", "O 1.24 6.64 10.77", "Ga 4.78 3.30 10.74", "O 1.59 1.32 10.60", "O 1.05 4.07 10.54", "Zn 4.08 8.60 10.18", "O 5.98 8.50 10.18"]}, "run_times": ["r²SCAN+rVV10 relaxation of the starting surface in our DFT code, with other functionals' single points, 2 runs (105 atoms): 732 to 1,729 s each on 16 vCPUs (AMD EPYC, Intel Xeon).", "r²SCAN+rVV10 relaxations of a gas in our DFT code, with other functionals' single points, 7 runs (2 to 4 atoms): 29 to 800 s each on 8 vCPUs (AMD EPYC).", "r²SCAN+rVV10 relaxations with the treatment undone, in our DFT code (105 atoms): 727 s on 16 vCPUs (AMD EPYC).", "HSE06 single points in our DFT code, from r²SCAN+rVV10's states, 2 runs (98 to 105 atoms): 1,409 to 2,905 s each on 32 vCPUs (AMD EPYC 9755, Intel Xeon).", "basin hopping on the learned potentials PET-MAD-XS and PET-MAD-S (1.6), 2 runs (101 atoms): 1,224 to 2,443 s each on 16 vCPUs (AMD EPYC, Intel Xeon).", "r²SCAN+rVV10 relaxations of a coverage's candidates in our DFT code, with other functionals' single points (101 atoms): 2,758 s on 16 vCPUs (AMD EPYC).", "relaxations with a learned potential, and not DFT (101 atoms): 2 s on one shared H100.", "r²SCAN+rVV10 relaxations of the surfaces that products leave behind, in our DFT code, with other functionals' single points (98 atoms): 1,051 s on 16 vCPUs (AMD EPYC)."]}